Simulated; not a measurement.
{"formula": "TlMgPO4·6H2O", "space_group": "Pmn2_1", "property": "band gap", "method": {"name": "HSE06, without phonons or spin–orbit coupling, but for the values that name the coupling", "program": "dft", "known_error": "In our tests on 56 compounds of Tl, Pb or Bi, HSE06 without spin–orbit coupling missed the measured gap by 0.5 eV on average, and was usually too wide."}, "notes": ["HSE06's band edges were sought on its k-mesh, at points where the ground state's bands lie at or near their edges, and where its own levels pointed to a narrower gap. So a place that symmetry doesn't fix is usually taken from those bands, and is only rough.", "The change that spin–orbit coupling makes to the gap is from HSE06 made self-consistent with it.", "In our tests on 16 gaps under 4 eV, HSE06 with the coupling was 0.2 eV narrower than measured on average, and it can be 1 eV narrower in an ionic crystal.", "Coordinates of k are in the reciprocal axes of the conventional cell."], "values": {"band_gap_eV": 6.11, "gap_type": "indirect", "valence_top_at": "near k = (0.34, 0.42, 0)", "conduction_bottom_at": "Γ", "least_direct_gap_eV": 6.22, "least_direct_gap_at": "Γ", "band_gap_with_spin_orbit_eV": 5.72, "least_direct_gap_with_spin_orbit_eV": 5.83}, "structure": {"cell": {"a": 6.764, "b": 6.088, "c": 11.146}, "sites": [["Tl", "2a", 0, 0.1332, 0.0083], ["Mg", "2a", 0, 0.1143, 0.3539], ["H", "2a", 0, 0.6634, 0.3849], ["H", "2a", 0, 0.7681, 0.5161], ["H", "4b", 0.1184, 0.4936, 0.2344], ["H", "4b", 0.1748, 0.6834, 0.9226], ["H", "4b", 0.1758, 0.8903, 0.706], ["H", "4b", 0.2052, 0.2906, 0.5444], ["H", "4b", 0.2474, 0.1379, 0.7208], ["P", "2a", 0, 0.5111, 0.7211], ["O", "2a", 0, 0.4304, 0.2755], ["O", "2a", 0, 0.5401, 0.8579], ["O", "2a", 0, 0.7398, 0.6596], ["O", "2a", 0, 0.8026, 0.4286], ["O", "4b", 0.1872, 0.3868, 0.6805], ["O", "4b", 0.2103, 0.0168, 0.2322], ["O", "4b", 0.2279, 0.2202, 0.4649]], "relaxed_in": "r²SCAN+rVV10", "starting_structure": "a calculated one from the Materials Project"}, "ground_state": {"method": "r²SCAN+rVV10", "program": "dft", "energy_above_hull_meV_per_atom": 0, "band_gap_eV": 5.05, "band_gap_with_spin_orbit_eV": 4.66, "magnetic_order": "none"}, "run_times": {"this_property": ["HSE06 single point with band energies, 2 runs (50 atoms): 39 s (8 k-points, bands at 2 k-points) and 78 s (18 k-points, bands at 9 k-points) on 16 vCPUs (AMD EPYC).", "HSE06+SOC single point with band energies (50 atoms, 8 k-points, bands at 2 k-points): 3.1 min on 32 vCPUs (AMD EPYC).", "Together these used 2.2 vCPU-hours."]}}